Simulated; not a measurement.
{"formula": "SrCaSi", "space_group": "F-43m", "property": "band gap", "method": {"name": "HSE06, without phonons or spin–orbit coupling, but for the values that name the coupling", "program": "dft", "known_error": "In our tests on 27 semiconductors to which it gave under 1 eV, HSE06 missed the measured gap by 0.2 eV on average."}, "values": {"band_gap_eV": 0.91, "gap_type": "direct", "valence_top_at": "X", "conduction_bottom_at": "X", "least_direct_gap_eV": 0.91, "band_gap_with_spin_orbit_eV": 0.89}, "structure": {"cell": {"a": 7.401}, "sites": [["Sr", "4a", 0, 0, 0], ["Ca", "4b", 0.5, 0.5, 0.5], ["Si", "4c", 0.25, 0.25, 0.25]], "relaxed_in": "r²SCAN", "starting_structure": "a calculated one from the Open Quantum Materials Database"}, "ground_state": {"method": "r²SCAN", "program": "dft", "energy_above_hull_meV_per_atom": 62, "band_gap_eV": 0.66, "magnetic_order": "none"}, "notes_on_the_results": {"notes": ["The gap with spin–orbit coupling is HSE06's, less the 0.02 eV that the coupling takes from the gap in r²SCAN on this structure.", "The remaining notes are on the crystal's structure and ground state.", "The crystal lies 62 meV per atom above another structure of this formula, a measured one (COD 1528697) in space group Pnma."]}, "run_times": {"this_property": ["HSE06 single point with band energies, 2 runs (3 atoms, 5×5×5 k-mesh): 9 s (bands at 1 k-point) and 14 s (bands at 3 k-points) on 16 vCPUs (Intel Xeon).", "r²SCAN+SOC single point with band energies (3 atoms, 5×5×5 k-mesh, with a search for the band edges over many further k-points): 14 s on 4 vCPUs (Intel Xeon).", "Together these used 7.1 vCPU-minutes.", "Of these, the runs added for a study of the band edges with spin–orbit coupling (methods run: r²SCAN+SOC) used 56 vCPU-seconds.", "A calculation may also rest on runs that weren't added for it."]}}